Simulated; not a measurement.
{"formula": "LaMgAuTe3", "space_group": "P2_1/m", "property": "Bader charges", "method": {"name": "r²SCAN+rVV10, with Bader's analysis of the density", "program": "our DFT code", "known_error": "In our tests on over 100 crystals, our DFT code's and VASP's mean charges of an element differed by 0.01 e in the median, and by about 0.3 e at most, in perchlorates, where our DFT code's match a calculation with all the electrons."}, "notes": ["Sites are numbered by element in the order of the structure's list, and are given only where an element's atoms differ by 0.05 e or more.", "A Bader charge is not an oxidation state: in a salt it's usually smaller, and in an alloy it also counts how the atoms share the space.", "Our own script averages the atoms' charges, and gives any maximum of the density on a bond between two like atoms of a non-metal or metalloid to those atoms.", "The values leave out spin–orbit coupling.", "The remaining notes are on the crystal's structure and ground state.", "The ground state's two gaps alone don't show whether spin–orbit coupling has inverted the bands.", "Without spin–orbit coupling, a narrow gap in r²SCAN+rVV10 of a compound of Sb, Te, Hg or Tl can be too wide as well as too narrow."], "structure": {"cell": {"a": 8.29, "b": 4.287, "c": 9.812, "beta": 100.94}, "sites": [["La", "2e", 0.1874, 0.25, 0.267], ["Mg", "2e", 0.6606, 0.25, 0.1538], ["Au", "2e", 0.0791, 0.25, 0.5793], ["Te", "2e", 0.0931, 0.25, 0.8637], ["Te", "2e", 0.5826, 0.25, 0.8524], ["Te", "2e", 0.714, 0.25, 0.4707]], "relaxed_in": "r²SCAN+rVV10", "starting_structure": "a calculated one from the Alexandria database"}, "values": {"mean_charges_e": {"La": 1.71, "Mg": 1.65, "Au": -0.35, "Te": -1.0}, "charges_of_unlike_sites_e": {"Te1": -1.04, "Te2": -1.39, "Te3": -0.57}, "mean_basin_volumes_Å3": {"La": 23.1, "Mg": 6.8, "Au": 22.5, "Te": 39.6}}, "ground_state": {"method": "r²SCAN+rVV10", "program": "our DFT code", "energy_above_hull_meV_per_atom": 67, "magnetic_order": "none"}, "run_times": {"this_property": ["Our DFT code, r²SCAN+rVV10 single point with Bader charges (12 atoms, 120 k-points): 15 s on 16 vCPUs (AMD EPYC)."]}}